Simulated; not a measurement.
{"material": "amorphous SiO₂/largely crystalline HfO₂ with an oxide layer of 50% La and 50% W, at 10.9×10¹⁴ cations/cm²", "family": "thinner and thicker dipole layers between amorphous silica and largely crystalline hafnia", "design": {"dopant": "W", "codopant": "La", "share": 50, "cations": 12}, "added_cations_1e14_per_cm2": {"La": 5.44, "W": 5.44}, "method": "Learned potentials made this structure. NEP89 quenched the two films, and PET-MAD relaxed them, and then, with every mass set to 25 u, melted the middle of the stack at 5000 K, held it at 3200 K for 4.5 ps, cooled it to 1400 K in 9 ps and then to 100 K, and relaxed it. r²SCAN at 500 eV (PAW, Γ point, dipole correction) then relaxed it for up to 12 steps, towards 0.12 eV/Å. Atoms tagged 0 stayed where the potentials put them, and those tagged 2 moved as one body. The undoped stacks' and crystalline oxides' values were calculated beforehand in the DFT code, with the same PAW files. A threshold shift is the vacuum step of a blank, which is the same stack with a layer of HfO₂, less this stack's. The blank's layer has as many cations as this one. What HSE06 adds to the blank is taken from a blank with eight. No cell was tested for whether bonds still join the silica to the hafnia.", "check_against_measurements": "At this dose the method failed its check. With La, Al and Y, mean shifts from the blank were 0.37 V off, where predicting no shift gives 0.29, though the three came out in the measured order. From the stack with no layer, which wasn't the check's zero, they were 0.20 V off. The measured values were interpolated or scaled from other doses, and the other elements and quantities are unchecked at this one. Measured with La alone, in other stacks: −55 mV for each 10¹⁴/cm² (Suarez-Segovia et al., IEEE Electron Device Letters), and −0.35 V from a cap of unknown dose (Sato et al., VLSI Symposium 2008). No measured shift was compared for W.", "limits": "There is no silicon channel, gate metal or fixed charge, and the layer was put at the interface by hand. The potentials have no explicit long-range electrostatics. PET-MAD's energies favour large dipoles more than r²SCAN's do, so it probably exaggerates differences between layers. The slab's free faces can set its gap. The melt's height is fixed by an assumed volume for each oxide, which the added thickness mostly repeats.", "note": "This is one small glass. Its step scatters from glass to glass by 0.6 to 1.2 V, depending on the layer, so only the mean of many is a prediction. A state's shares are as the DFT code divides it among the atoms, and another division would give other shares.", "zero_of_the_shifts": "The blank only adds HfO₂ to HfO₂, which should shift nothing, yet its vacuum step lies 0.41 ± 0.05 V from that of the stack with no layer, for an unknown cause. So the zero of these shifts is unsure by about that much, and those from the blank were mostly more negative than the measured ones.", "threshold_shift_of_all_cells_V": {"mean": -0.725, "standard_error": 0.071, "cells": 125, "mean_from_the_stack_with_no_layer": -0.318}, "r2SCAN": {"vacuum_step_hafnia_less_silica_eV": -1.228, "slab_gap_eV": 3.298, "highest_filled_state_shares": {"O": 0.95, "Si": 0.0, "Hf": 0.05, "W": 0.0, "La": 0.0}, "lowest_empty_state_shares": {"O": 0.37, "Si": 0.0, "Hf": 0.06, "W": 0.52, "La": 0.04}, "threshold_shift_V": -0.755, "largest_force_left_eV_per_angstrom": 0.113, "dopants": {"La": {"effective_coordination_number": 5.52, "oxygen_bond_angstrom": 2.42, "share_of_its_oxygens_on_Si": 0.28, "share_of_its_oxygens_on_Hf": 0.31}, "W": {"effective_coordination_number": 4.33, "oxygen_bond_angstrom": 1.815, "share_of_its_oxygens_on_Si": 0.14, "share_of_its_oxygens_on_Hf": 0.36}}, "Si_O_Si_bridges": 43, "oxygens_on_one_Si": 10, "O_O_bonds": 0}, "structure_from_the_learned_potentials": {"cell_angstrom": [10.5, 10.5, 32.0], "elements": "O Si O O O O O O O O O O O Si Si Si O O Si Si O O O O Si Si O Si Si O Si O Si O O O O Si O Si Si O O O Si O O O O O Si O O O O O O O Si O Si O Si O O Si Si Si Si O O O Hf O O Hf Hf O O O O O O O O O O O O Hf O O O Hf O Hf O O O O O O Hf O Hf O O Hf Hf Hf O O Hf O O O Hf Hf O O O O Hf O Hf Hf O Hf O Hf O Hf O O Hf Hf O O O Hf O O O Hf W La W W O O O O O O W La La O O O O O O O La O O O O O W O O La O O O La O W O O O", "tags": "011001110001000011001101111100011001001110000010100101100001111000110011111211222221112122211112112122211122112122221122112121221122211222111212111111111111111111111111111111111111111", "positions_angstrom": [[9.02, 7.674, 6.129], [8.302, 7.877, 12.196], [2.974, 7.229, 10.792], [6.569, 7.898, 8.739], [5.704, 0.952, 7.781], [1.783, 9.973, 16.247], [6.897, 7.368, 12.902], [2.591, 1.89, 9.674], [7.184, 9.766, 6.192], [5.627, 4.313, 5.563], [6.888, 3.154, 7.448], [2.242, 4.627, 9.893], [9.786, 10.264, 6.089], [10.114, 6.482, 6.467], [3.222, 9.884, 6.41], [6.782, 3.162, 5.82], [8.985, 6.444, 11.964], [7.082, 3.327, 17.416], [4.653, 4.762, 6.829], [9.652, 3.538, 6.104], [5.541, 5.986, 10.361], [0.829, 1.447, 14.088], [3.261, 10.345, 7.962], [5.955, 2.378, 9.803], [5.353, 4.797, 11.436], [2.062, 6.268, 9.851], [2.076, 9.793, 10.201], [2.175, 2.187, 13.575], [9.175, 4.836, 8.726], [6.327, 1.685, 5.329], [5.993, 0.391, 6.257], [6.88, 10.387, 9.861], [2.437, 8.672, 11.361], [0.166, 2.249, 5.962], [3.303, 5.57, 6.404], [0.181, 4.856, 12.724], [5.41, 5.811, 7.795], [2.508, 6.942, 6.822], [3.648, 9.16, 12.306], [6.303, 1.1, 10.754], [7.589, 9.025, 9.367], [2.224, 7.022, 8.414], [3.272, 8.268, 6.329], [9.987, 6.098, 8.059], [8.67, 9.215, 6.62], [1.891, 0.118, 5.788], [8.228, 8.44, 10.706], [4.352, 3.371, 7.666], [4.942, 0.712, 11.518], [10.084, 5.055, 5.657], [0.534, 0.724, 6.492], [9.682, 4.421, 10.224], [1.067, 7.062, 6.11], [1.139, 8.541, 12.287], [7.347, 1.59, 11.891], [8.748, 9.251, 8.241], [8.274, 3.358, 5.248], [9.363, 3.619, 7.687], [5.638, 2.512, 8.254], [4.218, 3.719, 11.089], [4.401, 10.475, 12.866], [5.046, 5.472, 12.918], [10.124, 5.53, 11.328], [4.597, 10.316, 5.689], [0.81, 0.624, 8.121], [6.348, 6.304, 8.995], [2.74, 3.218, 10.64], [6.382, 6.043, 13.729], [2.168, 0.381, 9.011], [7.698, 5.417, 8.99], [8.796, 9.008, 13.228], [0.606, 6.493, 10.509], [7.762, 6.542, 20.309], [6.287, 5.441, 19.111], [0.756, 8.626, 22.938], [1.951, 0.789, 26.319], [2.065, 6.988, 22.533], [9.01, 4.521, 20.73], [3.7, 7.188, 26.751], [3.7, 9.995, 26.692], [7.199, 9.997, 26.699], [7.202, 1.938, 26.75], [3.701, 4.746, 26.697], [1.53, 9.988, 20.868], [2.618, 1.399, 19.117], [8.121, 0.875, 18.399], [8.941, 4.792, 24.743], [9.484, 6.869, 14.809], [8.95, 7.513, 24.936], [8.95, 0.791, 26.322], [5.449, 10.04, 24.738], [1.443, 1.565, 22.142], [9.256, 6.11, 18.874], [2.375, 10.279, 22.625], [7.026, 0.84, 22.294], [1.951, 6.04, 26.324], [6.882, 8.495, 23.125], [7.638, 3.253, 23.05], [8.94, 10.041, 24.738], [3.789, 6.036, 22.258], [7.199, 4.748, 26.705], [5.45, 4.792, 24.742], [5.452, 0.79, 26.323], [9.515, 9.833, 16.181], [9.086, 5.041, 22.651], [6.059, 7.692, 20.882], [3.701, 1.936, 26.749], [0.202, 3.376, 25.224], [10.266, 8.638, 21.003], [1.677, 3.597, 22.378], [1.948, 4.788, 24.741], [0.79, 8.104, 17.763], [3.703, 8.626, 25.221], [1.952, 2.261, 24.932], [5.451, 7.513, 24.938], [1.948, 10.036, 24.736], [2.351, 7.257, 18.648], [8.884, 1.512, 22.642], [0.199, 9.995, 26.689], [0.202, 7.188, 26.749], [3.468, 6.574, 17.246], [3.537, 8.543, 23.071], [0.201, 8.625, 25.22], [0.738, 5.457, 22.547], [7.201, 3.381, 25.226], [7.186, 9.499, 21.394], [7.202, 7.189, 26.752], [3.702, 3.377, 25.223], [6.068, 10.324, 19.815], [4.016, 0.058, 19.702], [0.203, 1.936, 26.748], [8.95, 6.042, 26.327], [5.453, 2.263, 24.938], [3.533, 3.28, 23.076], [5.561, 6.934, 22.652], [5.452, 6.041, 26.327], [8.951, 2.265, 24.935], [0.2, 4.746, 26.695], [9.249, 6.917, 21.758], [0.765, 1.299, 20.103], [7.038, 5.673, 22.187], [1.951, 7.51, 24.934], [8.375, 8.465, 20.047], [7.2, 8.63, 25.224], [0.047, 5.524, 14.491], [2.855, 1.635, 16.718], [0.337, 9.85, 17.385], [6.643, 0.065, 17.86], [5.504, 10.027, 13.912], [10.368, 10.013, 19.212], [1.645, 6.189, 14.837], [6.935, 0.622, 16.132], [6.842, 8.857, 17.467], [2.691, 3.181, 14.776], [5.763, 3.877, 18.422], [8.96, 2.128, 16.4], [3.781, 5.366, 15.478], [3.263, 0.93, 13.562], [4.027, 0.489, 21.7], [3.458, 8.809, 19.174], [1.488, 7.335, 20.656], [5.758, 2.63, 14.038], [2.041, 2.836, 12.068], [8.584, 2.378, 14.104], [7.041, 8.914, 15.015], [1.076, 3.532, 20.441], [1.359, 5.407, 18.674], [6.786, 4.083, 11.634], [10.313, 3.248, 23.147], [5.835, 6.634, 15.116], [7.194, 2.996, 13.186], [4.813, 0.679, 17.789], [7.442, 4.824, 13.949], [5.515, 2.557, 22.187], [10.199, 4.228, 15.611], [9.87, 3.444, 18.208], [0.551, 1.241, 17.576], [0.452, 9.682, 13.988], [9.495, 1.833, 20.855], [10.332, 4.69, 19.309], [4.3, 3.8, 17.361], [9.15, 10.0, 21.972], [5.477, 2.784, 19.789]]}, "structure_after_r2SCAN": {"cell_angstrom": [10.5, 10.5, 32.0], "elements": "O Si O O O O O O O O O O O Si Si Si O O Si Si O O O O Si Si O Si Si O Si O Si O O O O Si O Si Si O O O Si O O O O O Si O O O O O O O Si O Si O Si O O Si Si Si Si O O O Hf O O Hf Hf O O O O O O O O O O O O Hf O O O Hf O Hf O O O O O O Hf O Hf O O Hf Hf Hf O O Hf O O O Hf Hf O O O O Hf O Hf Hf O Hf O Hf O Hf O O Hf Hf O O O Hf O O O Hf W La W W O O O O O O W La La O O O O O O O La O O O O O W O O La O O O La O W O O O", "tags": "011001110001000011001101111100011001001110000010100101100001111000110011111211222221112122211112112122211122112122221122112121221122211222111212111111111111111111111111111111111111111", "positions_angstrom": [[9.02, 7.674, 6.129], [8.365, 7.909, 12.188], [2.999, 7.238, 10.791], [6.569, 7.898, 8.739], [5.704, 0.952, 7.781], [1.919, 10.032, 16.209], [6.971, 7.385, 12.904], [2.611, 1.886, 9.673], [7.184, 9.766, 6.192], [5.627, 4.313, 5.563], [6.888, 3.154, 7.448], [2.284, 4.626, 9.887], [9.786, 10.264, 6.089], [10.114, 6.482, 6.467], [3.222, 9.884, 6.41], [6.782, 3.162, 5.82], [9.051, 6.479, 11.962], [7.211, 3.356, 17.325], [4.653, 4.762, 6.829], [9.652, 3.538, 6.104], [5.543, 5.991, 10.359], [0.894, 1.526, 14.133], [3.261, 10.345, 7.962], [5.935, 2.364, 9.803], [5.393, 4.795, 11.434], [2.095, 6.267, 9.851], [2.078, 9.793, 10.196], [2.246, 2.232, 13.585], [9.175, 4.836, 8.726], [6.327, 1.685, 5.329], [5.993, 0.391, 6.257], [6.873, 10.383, 9.841], [2.439, 8.674, 11.358], [0.166, 2.249, 5.962], [3.303, 5.57, 6.404], [0.215, 4.857, 12.71], [5.41, 5.811, 7.795], [2.508, 6.942, 6.822], [3.618, 9.182, 12.33], [6.324, 1.093, 10.75], [7.59, 9.024, 9.362], [2.224, 7.022, 8.414], [3.272, 8.268, 6.329], [9.987, 6.098, 8.059], [8.67, 9.215, 6.62], [1.891, 0.118, 5.788], [8.242, 8.452, 10.698], [4.352, 3.371, 7.666], [4.996, 0.692, 11.559], [10.084, 5.055, 5.657], [0.534, 0.724, 6.492], [9.689, 4.427, 10.223], [1.067, 7.062, 6.11], [1.128, 8.526, 12.261], [7.416, 1.592, 11.838], [8.748, 9.251, 8.241], [8.274, 3.358, 5.248], [9.363, 3.619, 7.687], [5.638, 2.512, 8.254], [4.244, 3.727, 11.11], [4.429, 10.461, 12.9], [5.123, 5.481, 12.919], [10.159, 5.533, 11.321], [4.597, 10.316, 5.689], [0.81, 0.624, 8.121], [6.348, 6.304, 8.995], [2.773, 3.218, 10.64], [6.472, 6.045, 13.715], [2.168, 0.381, 9.011], [7.698, 5.417, 8.99], [8.864, 9.052, 13.206], [0.637, 6.484, 10.492], [7.88, 6.576, 20.263], [6.442, 5.496, 19.024], [0.899, 8.634, 22.907], [2.101, 0.806, 26.265], [2.197, 6.998, 22.496], [9.13, 4.535, 20.676], [3.85, 7.205, 26.696], [3.85, 10.012, 26.637], [7.349, 10.014, 26.645], [7.352, 1.956, 26.695], [3.851, 4.763, 26.642], [1.651, 10.012, 20.847], [2.766, 1.453, 19.106], [8.269, 0.927, 18.357], [9.091, 4.81, 24.689], [9.414, 6.882, 14.802], [9.1, 7.531, 24.881], [9.1, 0.809, 26.267], [5.599, 10.058, 24.683], [1.583, 1.58, 22.118], [9.416, 6.164, 18.852], [2.522, 10.303, 22.575], [7.172, 0.874, 22.253], [2.101, 6.057, 26.269], [7.033, 8.514, 23.073], [7.787, 3.285, 23.007], [9.09, 10.058, 24.683], [3.909, 6.037, 22.187], [7.349, 4.765, 26.65], [5.6, 4.809, 24.688], [5.602, 0.808, 26.269], [9.653, 9.882, 16.13], [9.213, 5.057, 22.594], [6.166, 7.738, 20.834], [3.851, 1.953, 26.695], [0.352, 3.394, 25.169], [10.39, 8.655, 20.972], [1.822, 3.607, 22.329], [2.098, 4.805, 24.687], [0.935, 8.116, 17.675], [3.853, 8.643, 25.166], [2.102, 2.279, 24.877], [5.601, 7.53, 24.884], [2.098, 10.054, 24.682], [2.476, 7.293, 18.62], [9.035, 1.528, 22.612], [0.349, 10.013, 26.635], [0.352, 7.205, 26.695], [3.624, 6.638, 17.236], [3.699, 8.544, 23.019], [0.351, 8.642, 25.165], [0.875, 5.465, 22.5], [7.351, 3.399, 25.172], [7.321, 9.539, 21.362], [7.352, 7.207, 26.697], [3.852, 3.394, 25.169], [6.213, 10.368, 19.769], [4.161, 0.101, 19.654], [0.353, 1.954, 26.694], [9.1, 6.059, 26.272], [5.603, 2.281, 24.883], [3.688, 3.276, 23.025], [5.667, 6.982, 22.59], [5.602, 6.058, 26.273], [9.101, 2.282, 24.881], [0.35, 4.763, 26.64], [9.387, 6.927, 21.706], [0.894, 1.312, 20.06], [7.15, 5.71, 22.127], [2.101, 7.528, 24.879], [8.499, 8.493, 20.024], [7.35, 8.648, 25.169], [0.02, 5.576, 14.461], [2.997, 1.695, 16.704], [0.479, 9.87, 17.342], [6.79, 0.108, 17.828], [5.508, 9.967, 13.948], [10.511, 10.007, 19.171], [1.614, 6.258, 14.824], [7.061, 0.638, 16.093], [7.005, 8.894, 17.458], [2.797, 3.238, 14.751], [5.906, 3.935, 18.331], [9.11, 2.152, 16.369], [3.797, 5.465, 15.428], [3.303, 0.95, 13.58], [4.173, 0.509, 21.652], [3.551, 8.875, 19.117], [1.622, 7.371, 20.625], [5.834, 2.612, 13.971], [2.077, 2.834, 12.067], [8.662, 2.388, 14.062], [7.143, 8.899, 15.024], [1.201, 3.538, 20.407], [1.524, 5.429, 18.676], [6.827, 4.084, 11.587], [10.458, 3.264, 23.097], [5.936, 6.62, 15.109], [7.275, 2.994, 13.138], [4.946, 0.718, 17.748], [7.532, 4.824, 13.887], [5.674, 2.606, 22.114], [10.222, 4.266, 15.576], [10.02, 3.504, 18.153], [0.682, 1.262, 17.581], [0.536, 9.773, 13.936], [9.639, 1.845, 20.829], [10.47, 4.732, 19.276], [4.436, 3.872, 17.275], [9.292, 10.024, 21.944], [5.629, 2.843, 19.702]]}, "run_times": ["melt and quench of 2 cells with the learned potential PET-MAD, 64 runs (183 atoms): 2,870 to 6,989 s each on 4 vCPUs (AMD EPYC, Intel Xeon).", "r²SCAN relaxation, 127 runs (183 atoms): 169 to 1,057 s each on 16 vCPUs (AMD EPYC, Intel Xeon).", "HSE06 single point, 3 runs (183 atoms): 567 to 1,254 s each on 16 vCPUs (AMD EPYC, Intel Xeon)."]}